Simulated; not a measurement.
{"title": "SiH₂(g) → SiH₂*, at two neighbouring top atoms (bare C and bare C) on otherwise H-covered diamond(111)", "sort": "addition to dangling bonds", "process": "epitaxy on diamond from the vapour, or its doping, pretreatment or contamination", "equation": "SiH₂(g) → SiH₂*", "surface": "H-covered diamond(111): unreconstructed. Each dangling bond bears H, except at the reacting site. The site is two neighbouring top atoms (C and C), which are bare. What it costs to uncover a site isn't counted. In the equation, * marks a group on the surface.", "molecules": ["silylene"], "series": [{"series": "addition to dangling bonds, as the reaction changes (crystal: diamond; face: (111); cover of the other sites: H; at two neighbouring top atoms (bare C and bare C))", "what_changes": "the reaction", "here": "SiH₂(g) → SiH₂*"}, {"series": "addition to dangling bonds, as the face changes (reaction: SiH₂(g) → SiH₂*; crystal: diamond; cover of the other sites: H)", "what_changes": "the face", "here": "(111), at two neighbouring top atoms (bare C and bare C)"}], "method": {"slab": "The slab has 6 atomic layers, and was built at the bulk's r²SCAN+rVV10 lattice constants. Its lowest two layers are held, as is the underside's ending of H. The top's reconstruction and cover were chosen, and weren't tested against others. For this record DFT relaxed all but the 48 held atoms of the slab's 126 (C₉₆H₃₀), in a periodic cell of 10.06 by 10.06 Å at 120° (0.88 nm²) that is 22.5 Å high.", "dft": "Plane-wave PAW DFT in our DFT code, with a cutoff of 510 eV (around which the plane waves fade out), a 2×2 mesh of k-points shifted from Γ by 0.5 and 0.5 of a step, Gaussian smearing of 0.02 eV and a dipole correction. Each gas is one molecule in a box, at the same cutoff. Structures were converged on r²SCAN+rVV10's own forces, to 0.03 eV/Å unless a doubt says otherwise, by our optimiser, in which a learned potential only chooses the next point. Each energy is then a single point with a search for lower electronic states, magnetic ones included. The values in HSE06-D3(BJ), rev-vdW-DF2, RPBE and ωB97M-V are such single points on r²SCAN+rVV10's structures, and not those methods' own minima or saddles. RPBE has no dispersion term, so can put a state that dispersion binds, as it does a large adsorbed molecule, far too high.", "search": "Paths were searched with the potential PET-MAD (PET-MAD-S 1.6, learned from r²SCAN without spin), with D3(BJ) added. From 1 choice of reacting atoms it relaxed 80 poses with the bonds half made, tried to climb from 1 of them to saddles, and drove the bonds from 10 other starts, and found 5 paths, repeats included. 2 of the lowest paths were then tried in DFT. The record gives one that runs downhill from the gas if there is one, and otherwise the lowest, preferring those without side reactions. Each saddle has a negative curvature in DFT, and was followed down on both sides. A lower path, or another reaction altogether, may exist. Any barrier between the gas and the path's start wasn't searched for in DFT.", "zero_point_terms": "They are harmonic, from the vibrations of 10 atoms at and around the reacting bonds, with all the others held. Each is for r²SCAN+rVV10's own states, and needn't suit a method whose value is between others.", "warnings": "The optimiser's points go through the program's interface for dynamics, which can warn of a trajectory's energy whenever the search jumps to an unrelated structure. A real change of electronic state at a given structure shows against its single point, and is then listed as a doubt."}, "known_errors": ["This sort of step missed our check against measurements. Against the measured activation energy of acetylene's sticking on Si(001), with zero-point terms added and the lowest of our mechanisms, r²SCAN+rVV10 was 0.50 eV too low (311% of its size). On the same structures the error was 0.48 eV (302%) in HSE06-D3(BJ), 0.41 eV (255%) in rev-vdW-DF2, 0.01 eV (6%) in RPBE. An apparent activation energy of sticking is only a rough measure of the saddle's energy from the gas.", "In 94 random steps of this kind, a second search with two to four times the tries found a path more than 0.1 eV lower, or one with no barrier, in 6, where barriers averaged 1.0 eV. Six slower ones hadn't ended, and neither search can find a mechanism that wasn't among its routes.", "On our structures, mostly of non-metals, VASP's single points repeated 133 of r²SCAN+rVV10's barriers to 0.008 eV on average (1% of their mean size), and 159 reaction energies to 0.012 eV (1%). A finer k-mesh moved such values by under 0.01 eV on average (under 1%), and by 0.17 eV at most.", "Energies are electronic ones, extrapolated to no smearing, with no zero-point, thermal or entropy terms and no spin–orbit coupling. They hold for this slab and coverage, and the slab's size wasn't varied for this case."], "doubts": ["Some of these results are doubtful; see the notes after them."], "reacting_bonds": {"site_and_mechanism": "the Si atom bridges the two sites", "bonds_to_form": ["Si127–C6", "Si127–C1"]}, "outcome": "One saddle was found on the path.", "values": [{"quantity": "barrier", "definition": "The energy of the saddle less that of the path's start.", "eV": {"r²SCAN+rVV10": 0.09, "HSE06-D3(BJ)": 0.11, "rev-vdW-DF2": 0.0, "RPBE": 0.04, "ωB97M-V": 0.11}, "agreement": "The slab's 4 methods with dispersion span 0.11 eV.", "zero_point_term_to_add_eV": {"r²SCAN+rVV10": -0.03}}, {"quantity": "saddle's energy from the gas", "definition": "The energy of the saddle less that of the reactants apart. It's negative where the saddle lies below the gas's level.", "eV": {"r²SCAN+rVV10": -2.76, "HSE06-D3(BJ)": -2.84, "rev-vdW-DF2": -2.74, "RPBE": -2.01, "ωB97M-V": -2.61}, "agreement": "The slab's 4 methods with dispersion agree on the sign, and span 0.23 eV, or 8% of r²SCAN+rVV10's value. RPBE, without dispersion, has the same sign as r²SCAN+rVV10.", "zero_point_term_to_add_eV": {"r²SCAN+rVV10": 0.13}}, {"quantity": "reverse barrier", "definition": "The energy of the saddle less that of the path's end.", "eV": {"r²SCAN+rVV10": 1.38, "HSE06-D3(BJ)": 1.58, "rev-vdW-DF2": 1.46, "RPBE": 1.45, "ωB97M-V": 1.84}, "agreement": "The slab's 4 methods with dispersion span 0.46 eV, or 33% of r²SCAN+rVV10's value.", "zero_point_term_to_add_eV": {"r²SCAN+rVV10": -0.08}}, {"quantity": "adsorption energy, with a bond of the step's already formed", "definition": "The energy of the path's start less that of the reactants apart. In that state C1–Si127 formed already, so the step has begun. Only places near the reacting sites were searched.", "eV": {"r²SCAN+rVV10": -2.84, "HSE06-D3(BJ)": -2.95, "rev-vdW-DF2": -2.74, "RPBE": -2.05, "ωB97M-V": -2.71}, "agreement": "The slab's 4 methods with dispersion agree on the sign, and span 0.24 eV, or 8% of r²SCAN+rVV10's value. RPBE, without dispersion, has the same sign as r²SCAN+rVV10.", "zero_point_term_to_add_eV": {"r²SCAN+rVV10": 0.15}}, {"quantity": "reaction energy", "definition": "The energy of the path's end less that of the reactants apart. It's negative where the step releases energy. The product is the minimum in which this path ends, and may not be the lowest.", "eV": {"r²SCAN+rVV10": -4.14, "HSE06-D3(BJ)": -4.42, "rev-vdW-DF2": -4.2, "RPBE": -3.46, "ωB97M-V": -4.45}, "agreement": "The slab's 4 methods with dispersion agree on the sign, and span 0.31 eV, or 7% of r²SCAN+rVV10's value. RPBE, without dispersion, has the same sign as r²SCAN+rVV10.", "zero_point_term_to_add_eV": {"r²SCAN+rVV10": 0.2}}], "rate_constants": {"about": "log₁₀ of rates in s⁻¹ over one saddle at one site, by harmonic transition-state theory. Each takes its method's energies, and r²SCAN+rVV10's quantum vibrations of the atoms that the zero-point terms cover, with those under 50 cm⁻¹ raised to that. The spread is that of the methods with dispersion. It isn't the whole error, since tunnelling, other paths, anharmonic motion and the other atoms' entropy are left out. None is given where a barrier is too low for the theory, or from a molecule that the method binds by under 3kT. They haven't been checked against measurements, and aren't rates of growth or etching.", "tables": [{"of": "Backwards from the path's end over the saddle.", "rates": [{"celsius": 700, "log10_per_second": {"r²SCAN+rVV10": 7.0, "HSE06-D3(BJ)": 6.0, "rev-vdW-DF2": 6.6, "RPBE": 6.6, "ωB97M-V": 4.6}, "spread_in_decades": 2.4}, {"celsius": 900, "log10_per_second": {"r²SCAN+rVV10": 8.2, "HSE06-D3(BJ)": 7.4, "rev-vdW-DF2": 7.9, "RPBE": 7.9, "ωB97M-V": 6.2}, "spread_in_decades": 2.0}, {"celsius": 1100, "log10_per_second": {"r²SCAN+rVV10": 9.1, "HSE06-D3(BJ)": 8.3, "rev-vdW-DF2": 8.8, "RPBE": 8.8, "ωB97M-V": 7.4}, "spread_in_decades": 1.7}]}]}, "notes": ["In the potential, 4 of the 5 paths that were found reached the product with no saddle."], "states": {"about": "All of these are r²SCAN+rVV10's, unless a key names another method. An atom's number is its place in the cell, and a bonded neighbour is any atom within about 1.3 times the sum of the covalent radii, which at a saddle can be a mere contact. Energies count from the surface before the step, with any arriving gas far away. An imaginary wavenumber is from DFT's curvature along a direction that the optimiser's model gave, so its size is a lower limit. Stiff vibrations are the harmonic ones above 1300 cm⁻¹, of the atoms around the reacting bonds alone. Atoms' moments are Hirshfeld's. A slab's gap and edges are those of the whole thin slab at its k-points, surface states and underside included, so they aren't the material's own. Those points omit Γ, so they can overstate even the slab's gap, and serve only to compare states. Where a molecule has no bound empty level, its LUMO is a state of its box. The dipole is the whole cell's, and is positive where its positive end is on top.", "in_order": [{"state": "the surface before the step", "is": "a minimum", "bonded_neighbours_Å": {"C1": "C17 1.50, C29 1.50, C18 1.50", "C6": "C22 1.50, C23 1.50, C18 1.50"}, "bader_charges_e": {"C1": -0.09, "C6": -0.09}, "moments_muB": {"cell": 2.0, "C1": 0.6, "C6": 0.6}, "gap_eV": {"r²SCAN+rVV10": 2.11, "HSE06-D3(BJ)": 2.77}, "band_edges_from_the_vacuum_eV": {"r²SCAN+rVV10": {"highest_filled": -3.97, "lowest_empty": -1.86}, "HSE06-D3(BJ)": {"highest_filled": -4.32, "lowest_empty": -1.55}}, "dipole_e_Å": -0.19}, {"state": "the arriving gas", "is": "a molecule of SiH₂", "stiff_vibrations_per_cm": [2040, 2044], "bonded_neighbours_Å": {"Si127": "H129 1.52, H128 1.52"}, "bader_charges_e": {"Si127": 1.38}, "homo_lumo_gap_eV": {"r²SCAN+rVV10": 2.58, "HSE06-D3(BJ)": 3.01}}, {"state": "the path's start", "is": "a minimum", "energy_eV": -2.84, "lengths_Å": {"Si127–C6": 3.16, "Si127–C1": 1.94}, "stiff_vibrations_per_cm": [2174, 2195], "bonded_neighbours_Å": {"C1": "C18 1.54, C17 1.55, C29 1.55, Si127 1.94", "C6": "C23 1.50, C22 1.50, C18 1.50", "Si127": "H128 1.49, H129 1.49, C1 1.94"}, "bader_charges_e": {"C1": -0.67, "C6": -0.09, "Si127": 2.02, "sum over the atoms from the gas": 0.63}, "moments_muB": {"cell": 0.0, "Si127": -0.65, "C6": 0.54}, "gap_eV": {"r²SCAN+rVV10": 1.85, "HSE06-D3(BJ)": 2.38}, "dipole_e_Å": -0.28}, {"state": "the saddle", "is": "a saddle", "energy_eV": -2.76, "lengths_Å": {"Si127–C6": 3.0, "Si127–C1": 1.93}, "imaginary_wavenumber_per_cm": 450, "stiff_vibrations_per_cm": [2237, 2271], "bonded_neighbours_Å": {"C1": "C18 1.54, C17 1.55, C29 1.55, Si127 1.93", "C6": "C18 1.50, C22 1.50, C23 1.51", "Si127": "H128 1.47, H129 1.48, C1 1.93"}, "bader_charges_e": {"C1": -0.69, "C6": -0.13, "Si127": 2.08, "sum over the atoms from the gas": 0.67}, "moments_muB": {"cell": 0.0, "Si127": -0.59, "C6": 0.48}, "gap_eV": {"r²SCAN+rVV10": 2.05, "HSE06-D3(BJ)": 2.52}, "dipole_e_Å": -0.27}, {"state": "the path's end", "is": "a minimum", "energy_eV": -4.14, "lengths_Å": {"Si127–C6": 1.99, "Si127–C1": 1.99}, "stiff_vibrations_per_cm": [2147, 2188], "bonded_neighbours_Å": {"C1": "C18 1.54, C17 1.55, C29 1.55, Si127 1.99", "C6": "C18 1.54, C22 1.55, C23 1.55, Si127 1.99", "Si127": "H128 1.49, H129 1.49, C1 1.99, C6 1.99, C18 2.31"}, "bader_charges_e": {"C1": -0.65, "C6": -0.65, "Si127": 2.66, "sum over the atoms from the gas": 1.23}, "gap_eV": {"r²SCAN+rVV10": 3.43, "HSE06-D3(BJ)": 3.82}, "dipole_e_Å": -0.18, "other_bonds_since_the_reactants": "C18–Si127 formed"}]}, "structures": {"about": "Positions in Å of the reacting groups and the atoms that hold them, with the vacuum along +z. The slab is periodic in its plane, so two bonded atoms may be printed a cell apart. The minima and saddles are r²SCAN+rVV10's.", "the path's start": "C1 1.26 0.73 11.74; C6 2.51 2.90 11.58; C17 0.00 1.46 11.21; C18 2.52 1.45 11.21; C22 1.26 3.63 11.21; C23 3.77 3.63 11.21; C29 1.26 -0.72 11.21; Si127 1.37 0.82 13.67; H128 2.41 1.78 14.14; H129 0.09 1.15 14.36", "the saddle": "C1 1.27 0.74 11.73; C6 2.51 2.90 11.61; C17 0.00 1.46 11.21; C18 2.52 1.45 11.19; C22 1.26 3.63 11.21; C23 3.76 3.63 11.22; C29 1.26 -0.72 11.22; Si127 1.39 0.99 13.64; H128 2.66 1.22 14.34; H129 0.21 1.42 14.41", "the path's end": "C1 1.28 0.77 11.73; C6 2.49 2.86 11.73; C17 0.00 1.46 11.20; C18 2.53 1.44 11.13; C22 1.25 3.62 11.20; C23 3.76 3.62 11.25; C29 1.26 -0.71 11.25; Si127 1.87 1.82 13.31; H128 2.86 1.23 14.24; H129 0.88 2.39 14.28"}, "notes_on_the_results": {"doubts": ["Another proposed path, which might be lower, came to nothing in DFT. The path has a hump, at which no saddle was found.", "The total spin changes between the reactants apart and the path's start. The crossing between the spin states wasn't calculated, and may lie higher or slow the step.", "The single point of the surface before the step has a force of 0.12 eV/Å, where the run that made its structure had 0.01.", "The program warned of the electronic state or energy of the surface before the step (changed order).", "The single point of the arriving gas has a force of 0.24 eV/Å, where the run that made its structure had 0.01."]}, "run_times": ["relaxations with the learned potential PET-MAD and D3(BJ) (126 atoms): 56 s on 8 vCPUs (AMD EPYC).", "r²SCAN+rVV10 relaxation in our DFT code, with the learned potential PET-MAD choosing the steps, 7 runs (126 to 129 atoms): 59 to 313 s each on 16 vCPUs (AMD EPYC, Intel Xeon 6975P-C, Intel Xeon Platinum 8259CL).", "r²SCAN+rVV10 single point in our DFT code, with a search for lower electronic states, 10 runs (126 to 129 atoms): 118 to 321 s each on 16 vCPUs (AMD EPYC, AMD EPYC 9755, Intel Xeon).", "search for the step's paths with the learned potential PET-MAD and D3(BJ) (129 atoms): 895 s on 16 vCPUs (AMD EPYC).", "r²SCAN+rVV10 relaxation of a molecule in our DFT code, with the learned potential PET-MAD choosing the steps (3 atoms): 16 s on 8 vCPUs (AMD EPYC).", "r²SCAN+rVV10 single point of a molecule in our DFT code, with a search for lower electronic states (3 atoms): 55 s on 8 vCPUs (AMD EPYC).", "r²SCAN+rVV10 search for saddles and their ends in our DFT code, with the learned potential PET-MAD choosing the steps (129 atoms): 4,265 s on 16 vCPUs (AMD EPYC).", "rev-vdW-DF2 single point of a molecule in our DFT code, with a search for lower electronic states (3 atoms): 14 s on 8 vCPUs (AMD EPYC).", "RPBE single point of a molecule in our DFT code, with a search for lower electronic states (3 atoms): 8 s on 8 vCPUs (AMD EPYC).", "HSE06-D3(BJ) single point of a molecule in our DFT code, with a search for lower electronic states (3 atoms): 20 s on 8 vCPUs (AMD EPYC).", "ωB97M-V single point of a molecule in our DFT code, with a search for lower electronic states (3 atoms): 45 s on 8 vCPUs (AMD EPYC).", "rev-vdW-DF2 single point in our DFT code, with a search for lower electronic states (126 atoms): 77 s on 16 vCPUs (AMD EPYC).", "RPBE single point in our DFT code, with a search for lower electronic states (126 atoms): 71 s on 16 vCPUs (AMD EPYC).", "HSE06-D3(BJ) single point in our DFT code, with a search for lower electronic states (126 atoms): 399 s on 16 vCPUs (Intel Xeon).", "ωB97M-V single point in our DFT code, with a search for lower electronic states (126 atoms): 2,846 s on 16 vCPUs (Intel Xeon).", "rev-vdW-DF2 single points on 3 structures in our DFT code, with a search for lower electronic states (129 atoms): 167 s on 16 vCPUs (AMD EPYC).", "RPBE single points on 3 structures in our DFT code, with a search for lower electronic states (129 atoms): 256 s on 16 vCPUs (AMD EPYC).", "HSE06-D3(BJ) single points on 3 structures in our DFT code, with a search for lower electronic states (129 atoms): 48 s on one H100.", "ωB97M-V single points on 3 structures in our DFT code, with a search for lower electronic states (129 atoms): 91 s on one H100.", "r²SCAN+rVV10 force constants by finite differences in our DFT code, 4 runs (126 to 129 atoms): 407 to 3,248 s each on 16 vCPUs (AMD EPYC, Intel Xeon).", "r²SCAN+rVV10 force constants by finite differences in our DFT code (3 atoms): 43 s on 8 vCPUs (AMD EPYC)."]}